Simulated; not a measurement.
{"formula": "Ca2AuP", "space_group": "R-3m", "property": "effective masses", "method": {"name": "r²SCAN+rVV10 without spin–orbit coupling or phonons, as the bare bands' conductivity masses, averaged over each edge's carriers at 300 K", "program": "The DFT code and BoltzTraP2 26.3.1", "known_error": "In our tests against HSE06 with spin–orbit coupling, r²SCAN's mean masses were 8% off for the electrons of 12 semiconductors and 13% off for the holes of nine, which were mostly too light."}, "notes": ["A carrier's mass is the harmonic mean over directions.", "The distance to the next band is the least at one k-point, among the states within 0.1 eV of the edge.", "Spin–orbit coupling on its heavy atoms can change the masses markedly.", "Spin–orbit coupling splits a degenerate valence top, and can make the holes' density-of-states mass lighter.", "Coordinates of k are in the reciprocal axes of the conventional cell.", "The remaining notes are on the crystal's structure and ground state.", "With spin–orbit coupling a gap in r²SCAN+rVV10 is usually too narrow, so it needn't be nearer the real one than the gap without."], "caution": "The crystal's structure or ground state is in some doubt; see the notes after the results.", "structure": {"cell": {"a": 4.265, "c": 19.898}, "sites": [["Ca", "6c", 0, 0, 0.2374], ["Au", "3a", 0, 0, 0], ["P", "3b", 0, 0, 0.5]], "relaxed_in": "r²SCAN+rVV10", "starting_structure": "a calculated one from the Alexandria database"}, "values": {"electron_mass_mₑ": 0.24, "electron_masses_by_direction_mₑ": {"in the ab plane": 0.28, "along c": 0.19}, "electron_density_of_states_mass_mₑ": 0.54, "effective_density_of_conduction_states_at_300_K_per_cm3": 1e+19, "conduction_bottom_at": "zone-boundary point k = (0.5, 0, 0.5)", "distance_to_the_next_conduction_band_eV": 1.3, "hole_mass_mₑ": 2.3, "hole_masses_by_direction_mₑ": {"in the ab plane": 2.8, "along c": 1.7}, "hole_density_of_states_mass_mₑ": 4.0, "effective_density_of_valence_states_at_300_K_per_cm3": 2e+20, "valence_top_at": "zone-boundary point k = (0, 0, 1.5)", "distance_to_the_next_valence_band_eV": 0.0}, "ground_state": {"method": "r²SCAN+rVV10", "program": "dft", "energy_above_hull_meV_per_atom": 109, "magnetic_order": "none"}, "notes_on_the_results": {"notes": ["Two bands meet at the valence top, to within 5 meV.", "The remaining notes are on the crystal's structure and ground state.", "Another structure of this formula, one from Alexandria in space group P2_1/m, lies 84 meV per atom below the crystal.", "In r²SCAN+rVV10, a gap as narrow as this crystal's is often half the real one, or less."]}, "run_times": {"this_property": ["r²SCAN+rVV10 single point with band energies, 6 runs (4 atoms, 242 k-points): from 8 s (bands at 58 k-points) to 25 s (bands at 320 k-points) on 4 vCPUs, summing to 99 s.", "BoltzTraP2, band interpolation and Boltzmann transport (4 atoms, 4 bands, 808 irreducible k-points): 38 s on 4 vCPUs (AMD EPYC).", "Together these used 9.1 vCPU-minutes."]}}